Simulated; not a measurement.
{"formula": "MgFeVMo3O14", "space_group": "P2_1", "property": "orbital make-up of the electronic states", "method": {"name": "r²SCAN+U (U = 2.5 eV on Fe, 1 eV on V and 2.7 eV on Mo), with Löwdin's projections of the states", "program": "our DFT code", "known_error": "In our tests on eleven compounds of Cr to Ni, VASP's U, which acts on other orbitals than our DFT code's, gave the d states 1 to 9 points more of the valence edge, in one made the lowest empty state another band's, and moved the d states' centre up by up to 0.4 eV and the anion's p down by up to 0.6 in the five where those were compared, while another choice of orbitals often changes a share by 10 to 60% of itself."}, "notes": ["Our DFT code projects the states on free atoms' orbitals, made orthogonal by Löwdin's method, and our own script averages over energy, so counts and shares are approximate.", "A shell's centre is the mean energy of the middle 80% of its filled states, over all its element's atoms, and its marks are the means around their 10% and 90% points. Its count includes its share of the bonds, so a formally empty shell has one too.", "What a shell has below the lowest energy that is counted, as in the 2s bands of N, O and F, is left out, so its count can be short.", "Energies are from the valence-band top, and states are counted down to −12 eV. A shell may have gaps between its marks, so its centre is a mean and needn't be a level. Weight in a distant band can pull a mark far out, and the centre too.", "The U lowers the filled states of the shell that it acts on and raises the empty ones, so these figures depend on its size.", "The shares of the highest filled and the lowest empty state are means over any states that are degenerate with them. Those within 0.3 eV can differ, since a flatter band nearby can outweigh that state.", "The rest of the states lies in shells that aren't named, such as most elements' outer s, or in no orbital, as between the atoms. Most metals' empty p shells aren't projected on, so their neighbours' counts and shares take in part of that weight.", "The remaining notes are on the crystal's structure and ground state.", "In our tests on oxides, the gap in r²SCAN with a U missed measured ones by 0.5 eV on average, and was about as often too wide as too narrow.", "r²SCAN+U can choose the wrong magnetic order, or give one to a crystal that really has none."], "values": {"filled_shells": {"Fe 3d": {"electrons_per_atom": 5.6, "centre_eV": -5.57, "lower_mark_eV": -6.7, "upper_mark_eV": -1.7}, "V 3d": {"electrons_per_atom": 2.9, "centre_eV": -2.65, "lower_mark_eV": -4.3, "upper_mark_eV": -1.2}, "Mo 4d": {"electrons_per_atom": 3.3, "centre_eV": -4.13, "lower_mark_eV": -5.4, "upper_mark_eV": -2.6}, "O 2p": {"electrons_per_atom": 4.8, "centre_eV": -2.39, "lower_mark_eV": -4.8, "upper_mark_eV": -0.7}}, "shares_within_0.3_eV_of_the_valence_band_top_percent": {"O 2p": 90, "Fe 3d": 6, "Mo 4d": 1, "V 3d": 1, "the rest": 2}, "shares_within_0.3_eV_of_the_conduction_band_bottom_percent": {"Fe 3d": 74, "Mo 4d": 9, "O 2p": 9, "V 3d": 6, "the rest": 2}, "shares_of_the_highest_filled_state_percent": {"O 2p": 89, "Fe 3d": 7, "Mo 4d": 1, "the rest": 2}, "shares_of_the_lowest_empty_state_percent": {"Fe 3d": 68, "Mo 4d": 15, "O 2p": 9, "V 3d": 7, "the rest": 2}}, "structure": {"cell": {"a": 8.323, "b": 8.997, "c": 8.534, "beta": 112.7}, "sites": [["Mg", "2a", 0.25, 0.0021, 0.4305], ["Fe", "2a", 0.2361, 0.0052, 0.0573], ["V", "2a", 0.1171, 0.6456, 0.9025], ["Mo", "2a", 0.0461, 0.627, 0.365], ["Mo", "2a", 0.3853, 0.3629, 0.6004], ["Mo", "2a", 0.4478, 0.3864, 0.1384], ["O", "2a", 0.0565, 0.0961, 0.8541], ["O", "2a", 0.1023, 0.086, 0.5463], ["O", "2a", 0.0964, 0.0754, 0.1888], ["O", "2a", 0.1163, 0.8088, 0.4001], ["O", "2a", 0.1268, 0.8112, 0.0018], ["O", "2a", 0.1899, 0.667, 0.7548], ["O", "2a", 0.2355, 0.4971, 0.4439], ["O", "2a", 0.262, 0.5124, 0.0582], ["O", "2a", 0.3048, 0.3281, 0.7513], ["O", "2a", 0.3757, 0.2015, 0.1019], ["O", "2a", 0.3879, 0.1974, 0.4989], ["O", "2a", 0.3972, 0.9339, 0.2929], ["O", "2a", 0.4021, 0.9356, 0.951], ["O", "2a", 0.4537, 0.916, 0.6428]], "relaxed_in": "r²SCAN+U (U = 2.5 eV on Fe, 1 eV on V and 2.7 eV on Mo)", "starting_structure": "a calculated one from the Materials Project"}, "ground_state": {"method": "r²SCAN+U", "program": "our DFT code", "energy_above_hull_meV_per_atom": 16, "magnetic_order": "antiferromagnetic"}, "run_times": {"this_property": ["Our DFT code, r²SCAN+U single point with density of states (40 atoms, 48 k-points, 392-point k-mesh for the density of states, spin-polarised): 15 min on 16 vCPUs (AMD EPYC)."]}}